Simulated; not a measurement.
{"formula": "PdGe", "space_group": "Pnma", "property": "surface energy and work function", "of": {"face": "(0 1 1)", "termination": "Ge, with Pd at 0.83 Å beneath it as cut"}, "method": {"name": "r²SCAN on a slab", "program": "dft", "known_error": "In our r²SCAN tests, work functions were 0.2 eV too low on average and up to 0.7 (37 faces of 16 crystals), and five elements' mean surface energies within 21% of measurement; compounds' are untested."}, "notes": ["The surface stress is rough: in our test on one face of a metal, it went from 0.8 to 1.9 N/m with the mesh and the thickness.", "The cut breaks 19.1 Pd–Ge (2.54 to 2.63 Å) and 4.8 Pd–Pd (2.99 Å) bonds per nm², for the two new faces together.", "The slab is bare and stoichiometric. A learned potential (PET-OMat) chose its cut and starting positions, from which r²SCAN relaxed it. A reconstruction may have been missed, and no other thickness was tried."], "structure": {"cell": {"a": 5.788, "b": 3.546, "c": 6.291}, "sites": [["Pd", "4c", 0.003, 0.25, 0.1913], ["Ge", "4c", 0.1857, 0.25, 0.5771]], "relaxed_in": "r²SCAN", "starting_structure": "a measured one from the Crystallography Open Database", "slab": {"atoms": 32, "thickness_A": 12.4, "surface_cell": {"a": 5.79, "b": 7.22, "gamma": 90.0}}}, "values": {"surface_energy_J_per_m2": 1.0, "work_function_eV": 4.66, "tensile_surface_stress_averaged_over_directions_N_per_m": 0.3, "outer_atoms_move_out_from_slab_middle_A": {"Ge": -0.1}}, "ground_state": {"method": "r²SCAN", "program": "dft", "energy_above_hull_meV_per_atom": 0, "magnetic_order": "none"}, "run_times": {"this_property": ["The learned potential PET-OMat, screening and relaxations of candidate slabs, 3 runs (at most 112 atoms): from 30 s (1 face) to 3.4 min (14 faces) on 16 vCPUs, summing to 4.8 min.", "r²SCAN relaxation in a fixed cell, 3 runs (cell with vacuum): from 64 s (24 atoms, 55 k-points, 4 steps) to 10 min (32 atoms, 42 k-points, 12 steps) on 16 vCPUs (AMD EPYC), summing to 13 min.", "r²SCAN single point, 6 runs: from 14 s (8 atoms, 1,792 k-points) to 1.7 min (32 atoms, 80 k-points, cell with vacuum) on 16 vCPUs, summing to 5.3 min.", "Together these used 6.3 vCPU-hours.", "These runs were for 3 cuts of its faces together."]}}